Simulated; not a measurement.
{"formula": "BaSi7N10", "space_group": "Pc", "property": "point defect", "of": {"defect": "Ba vacancy"}, "method": {"name": "r²SCAN supercell at one k-point, searched from several starting structures in PBEsol, corrected for its size, and set against HSE06's band edges", "program": "VASP 6.6.1, with our DFT code for the band edges and the permittivity, and pydefect 0.10.1 for the correction", "known_error": "This sort of defect wasn't checked systematically, but donors' levels deeper than 0.1 eV were 0.4 eV from measured ones on average, and anion vacancies' 0.6 eV, and localised holes were up to 0.8 eV too deep; formation energies were 0.5 eV off for Schottky and Frenkel pairs, nearly all in halides, and a like calculation of neutral oxygen vacancies was 0.8 eV off."}, "notes": ["Charges from +4 to −2 were calculated, in a supercell of 72 atoms whose images lie 9.6 Å apart. There, at one mean-value k-point, away from Γ, VASP relaxed 61 defect structures with PBEsol, and then, with r²SCAN, the best at each charge that the defect held. A relaxation stops, often at its first step in the second functional, once it is predicted to gain under 4 meV more in the first or 8 meV in the second, and that gain is counted. One that runs out of steps may have up to 50 meV left. The size correction (after Kumagai and Oba) uses a static permittivity of 10.6 to 13.8 by axis.", "The remaining notes are on the crystal's structure and ground state.", "The gap in r²SCAN is typically 20 to 30% too narrow, by our tests."], "caution": "Some of these results are doubtful; see the notes after them.", "values": {"host_band_gap_eV": 5.27, "stable_charges": [0, -1, -2], "further_charges_may_be_stable": true, "transition_levels": [{"charges": "0/-1", "above_valence_band_eV": null, "below_conduction_band_eV": null}, {"charges": "-1/-2", "above_valence_band_eV": 1.6, "below_conduction_band_eV": 3.68, "kind": "hole localised at the defect"}], "formation_energy_with_fermi_level_at_valence_band_top_eV": {"0": null, "-1": 6.48, "-2": 8.08}, "formation_energy_with_fermi_level_in_mid_gap_eV": 2.81, "growth_for_these_energies": {"favours_the_defect": "most", "chemical_potentials_from_elements_at_0_K_eV": {"Ba": -2.54}, "in_equilibrium_with": ["N₂ gas at 1000 K and 1 bar", "solid Si₃N₄ from the Materials Project"]}, "opposite_growth": {"chemical_potentials_from_elements_at_0_K_eV": {"Ba": -1.28}, "in_equilibrium_with": ["solid Ba₂Si₅N₈ from the Materials Project", "solid BaSi₆N₈ from the Materials Project"], "adds_to_formation_energy_eV": 1.26}, "unpaired_electrons": {"-1": 1, "-2": 0}, "capture_of_a_carrier": {"charge_before": -1, "captures": "electron", "zero_phonon_line_eV": 3.68, "relaxation_energy_eV": 0.86, "mean_phonon_energy_meV": 90, "huang_rhys_factor": null, "classical_barrier_to_nonradiative_capture_eV": 2.29, "emission_peak_if_radiative_eV": 2.81, "emission_width_at_300_K_eV": 0.68}}, "structure": {"cell": {"a": 6.873, "b": 6.718, "c": 9.626, "beta": 106.22}, "sites": [["Ba", "2a", 0.0003, 0.0947, 0.0009], ["Si", "2a", 0.1103, 0.3759, 0.3648], ["Si", "2a", 0.2932, 0.3655, 0.6798], ["Si", "2a", 0.4202, 0.0269, 0.3442], ["Si", "2a", 0.476, 0.3713, 0.9851], ["Si", "2a", 0.603, 0.0276, 0.6563], ["Si", "2a", 0.6635, 0.3814, 0.2888], ["Si", "2a", 0.8508, 0.3939, 0.5996], ["N", "2a", 0.0718, 0.3885, 0.5407], ["N", "2a", 0.2154, 0.159, 0.3417], ["N", "2a", 0.2559, 0.4156, 0.8487], ["N", "2a", 0.3913, 0.1324, 0.6963], ["N", "2a", 0.4616, 0.4629, 0.1487], ["N", "2a", 0.5137, 0.1171, 0.0003], ["N", "2a", 0.6379, 0.1307, 0.307], ["N", "2a", 0.6744, 0.4996, 0.9486], ["N", "2a", 0.8009, 0.1678, 0.6546], ["N", "2a", 0.881, 0.4223, 0.2352]], "relaxed_in": "r²SCAN", "starting_structure": "a calculated one from the Materials Project"}, "ground_state": {"method": "r²SCAN", "program": "our DFT code", "energy_above_hull_meV_per_atom": 0, "magnetic_order": "none"}, "notes_on_the_results": {"notes": ["Aligned by the mean electrostatic potential, HSE06's valence-band top lies 0.64 eV below r²SCAN's, and its conduction-band bottom 0.17 eV above r²SCAN's, whose gap is 4.46 eV with the supercell's settings. Unless it is said below, a deep level stays put while those edges move, so its depth changes by that edge's shift.", "The level (0/−1) isn't given: a further hole may well be held like the one before it, but this method can't show how deeply. At the level (−1/−2) the hole is localised on a single N (one with 1 Ba and 2 Si neighbours). Its energy is taken from the orbital that it empties, in the distorted cell with that orbital filled, since r²SCAN would spread it out, and moves with the valence-band top from r²SCAN to HSE06. It isn't known whether the defect can turn positive.", "At a charge of −2, its 12 nearest N (at first 2.88 to 3.51 Å away) move about 0.1 Å outwards. At a charge of −1 the defect has the localised hole. 75% of its orbital is on one N, with 6% on another N nearby. The first N's 2 bonds to Si, of 1.65 Å, lengthen by 0.07 Å, and its bond to Ba, of 3.16 Å, lengthens by 0.34 Å.", "At a charge of −1 the defect can capture an electron from the conduction-band bottom, which frees 3.68 eV. The atoms then move, by 3.0 amu^½ Å in mass-weighted distance, and give 0.86 eV to phonons, so the emission peaks at 2.81 eV. Of that relaxation, 0.27 eV is the correction for the cell's size, mostly for the ions' polarisation beyond it. The motion and its forces are only those within the cell. By the forces that set off that motion, the phonons' mean energy is 90 meV, and so the Huang–Rhys factor is 9.6. That makes the band 0.66 eV wide at half its height in the cold, and 0.68 eV at 300 K. The two states' parabolas cross 2.3 eV up, which is the classical barrier to capture without light. Any error in HSE06's gap passes into these energies. Stiff modes rule the phonons' mean energy, and far softer ones the atoms' motion, so that Huang–Rhys factor can't be trusted. The electron is taken from its band's edge, though by this method it first traps itself in this crystal, by perhaps 0.46 eV, which would lower the zero-phonon line by as much. In our tests in GaN, this method's emission peaks were 0.15 to 0.9 eV too low.", "At a charge of +4, +3 and +2 at least one starting structure didn't settle, or rearranged the whole cell, and is left out. At a charge of 0 or above, the vacancy's holes can bond the anions around it in many ways. So further starting structures brought those anions together, or moved one towards the empty site. The most promising new structures, if any, were also relaxed in r²SCAN, and count where it finds them clearly lower. A still lower one isn't ruled out.", "These further numbers aren't settled. States at a charge of +2 and +1 aren't counted, since this method can't put a further, loosely held hole on the same footing as the trapped first one. If they are counted, then by r²SCAN's own states, at +4, +3, +2, +1, 0, −1 and −2, without the trapped one, (0/−1) lies 0.53 eV inside the valence band, (+2/+1) lies 0.13 eV above the valence-band top and (+1/−1) lies 0.29 eV above the valence-band top.", "By this method a hole also traps itself in the perfect crystal, by 0.48 eV, so no more than the rest of its depth binds it to the defect.", "These numbers aren't settled, and are only for information. With the Fermi level at the valence-band top, the formation energy came out at 6.28 eV or less at a charge of 0. A bound isn't a run's energy, but that of the next charge with a weakly bound carrier added.", "N₂ is taken as no richer than at 1000 K and 1 bar, and all else is at 0 K. With the Fermi level less than 1.23 eV below the conduction-band bottom its energy is below zero, so it would form until it had pushed the Fermi level back.", "HSE06 often makes so wide a gap too narrow, by a few tenths of an eV or, in the widest, by over 2 eV, so levels may lie further from one edge or both than is given, and one just inside the true gap may be missed. The edges' error also passes into the formation energies of charged states, and of those with a shallow or localised carrier."]}, "run_times": {"this_property": ["Our DFT code, r²SCAN single point (36 atoms, 24 k-points): 26 s on 4 vCPUs (AMD EPYC).", "Our DFT code, HSE06 single point with band energies (36 atoms, 12 k-points, bands at 1 k-point): 98 s on 16 vCPUs (AMD EPYC).", "Our DFT code, r²SCAN single point with band energies (36 atoms, 48 k-points, bands at 4 k-points): 15 s on 16 vCPUs (AMD EPYC).", "Our DFT code, r²SCAN DFPT Γ-point phonons, permittivity and Born charges with their ground state (36 atoms, 24 k-points, further k-points of its own for the field's response): 1.8 min on 16 vCPUs (AMD EPYC).", "pydefect, finite-size charge corrections, 45 runs: 2 to 5 s each on 4 vCPUs (AMD EPYC), summing to 2.1 min.", "Its runs, timed or not, include those on the perfect crystal, and any on an element, but not those behind its hull of competing phases."]}}